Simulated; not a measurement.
{"formula": "K2TcF6", "space_group": "P-3m1", "property": "a calculation that gave no result", "of": {"calculation": "magnetocrystalline anisotropy", "settings": {"functional": "r2SCAN", "self-consistent": false}}, "method": {"name": "magnetocrystalline anisotropy, for the crystal as relaxed in r²SCAN", "program": "dft"}, "notes": ["The remaining notes are on the crystal's structure and ground state.", "r²SCAN can choose the wrong magnetic order, or give one to a crystal that really has none."], "caution": "The crystal's structure or ground state is in some doubt; see the notes after the results.", "structure": {"cell": {"a": 5.792, "c": 4.582}, "sites": [["K", "2d", "1/3", "2/3", 0.2934], ["Tc", "1a", 0, 0, 0], ["F", "6i", 0.1625, 0.8375, 0.7696]], "relaxed_in": "r²SCAN", "starting_structure": "a measured one from the Crystallography Open Database"}, "ground_state": {"method": "r²SCAN", "program": "dft", "energy_above_hull_meV_per_atom": 0, "magnetic_order": "antiferromagnetic"}, "notes_on_the_results": {"notes": ["The anisotropy is not settled, since second variation couldn't be solved, and self-consistent runs alone aren't made for an order of so low a symmetry. The finest k-mesh has 36 points, with a smearing of 0.05 eV.", "The remaining notes are on the crystal's structure and ground state.", "Without a U, the gap in r²SCAN of a compound with moments on an open d shell can be several times too narrow."]}, "run_times": {"this_calculation": ["r²SCAN single point with force-theorem magnetic anisotropy, stopped by an error (18 atoms, 36 k-points, spin-polarised): 20 s on 16 vCPUs (AMD EPYC).", "r²SCAN single point (18 atoms, 36 k-points, spin-polarised): 25 s on 4 vCPUs (AMD EPYC).", "pymatgen, Ewald sums of magnetic dipoles: 1 s on 4 vCPUs (AMD EPYC).", "Together these used 7.1 vCPU-minutes."]}}